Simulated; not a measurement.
{"formula": "LiInP2Se6", "space_group": "C2", "property": "orbital make-up of the electronic states", "method": {"name": "r²SCAN+rVV10, with Löwdin's projections of the states", "program": "our DFT code", "known_error": "In our tests on 61 crystals, our DFT code and VASP agreed within 0.05 eV on a centre and 1 point on a share nine times in ten, but another choice of orbitals often changes a share by 10 to 60% of itself, and typically moves a centre by 0.1 eV, or by 0.3 for an early metal's d and 0.7 for a metal's p."}, "notes": ["Our DFT code projects the states on free atoms' orbitals, made orthogonal by Löwdin's method, and our own script averages over energy, so counts and shares are approximate.", "A shell's centre is the mean energy of the middle 80% of its filled states, over all its element's atoms, and its marks are the means around their 10% and 90% points. Its count includes its share of the bonds, so a formally empty shell has one too.", "Energies are from the valence-band top, and states are counted down to −17 eV. A shell may have gaps between its marks, so its centre is a mean and needn't be a level. Weight in a distant band can pull a mark far out, and the centre too.", "The shares of the highest filled and the lowest empty state are means over any states that are degenerate with them. Those within 0.3 eV can differ, since a flatter band nearby can outweigh that state.", "The rest of the states lies in shells that aren't named, such as most elements' outer s, or in no orbital, as between the atoms. Most metals' empty p shells aren't projected on, so their neighbours' counts and shares take in part of that weight.", "These states are calculated without spin–orbit coupling, which would split In 5p and Se 4p.", "The remaining notes are on the crystal's structure and ground state.", "The gap in r²SCAN+rVV10 is typically 20 to 30% too narrow, by our tests."], "structure": {"cell": {"a": 6.411, "b": 11.112, "c": 7.135, "beta": 106.91}, "sites": [["Li", "2a", 0, 0, 0], ["In", "2a", 0, 0.6656, 0], ["P", "4c", 0.053, 0.3325, 0.164], ["Se", "4c", 0.2447, 0.1682, 0.2545], ["Se", "4c", 0.2473, 0.496, 0.255], ["Se", "4c", 0.2534, 0.8338, 0.2529]], "relaxed_in": "r²SCAN+rVV10", "starting_structure": "a calculated one, made by putting other elements into a structure from the Materials Project or the Crystallography Open Database and relaxing it with the learned potential PET-OMat"}, "values": {"filled_shells": {"In 5s": {"electrons_per_atom": 1.0, "centre_eV": -5.82, "lower_mark_eV": -11.4, "upper_mark_eV": -3.6}, "In 5p": {"electrons_per_atom": 1.7, "centre_eV": null, "lower_mark_eV": null, "upper_mark_eV": -1.7}, "P 3p": {"electrons_per_atom": 3.0, "centre_eV": null, "lower_mark_eV": null, "upper_mark_eV": -2.8}, "Se 4p": {"electrons_per_atom": 4.4, "centre_eV": -2.36, "lower_mark_eV": -5.9, "upper_mark_eV": -0.6}}, "shares_within_0.3_eV_of_the_valence_band_top_percent": {"Se 4p": 98, "the rest": 2}, "shares_within_0.3_eV_of_the_conduction_band_bottom_percent": {"Se 4p": 40, "In 5s": 33, "P 3p": 6, "In 5p": 1, "the rest": 20}, "shares_of_the_highest_filled_state_percent": {"Se 4p": 99, "the rest": 1}, "shares_of_the_lowest_empty_state_percent": {"Se 4p": 36, "In 5s": 31, "P 3p": 5, "the rest": 28}}, "ground_state": {"method": "r²SCAN+rVV10", "program": "our DFT code", "energy_above_hull_meV_per_atom": 0, "magnetic_order": "none"}, "notes_on_the_results": {"notes": ["Part of In 5p lies far down, among the s bands, which pull its lower mark down to −13.9 eV, and can pull its centre too, which comes out at −5.60 eV, so neither is given as a value.", "Part of P 3p lies far down, among the s bands, which pull its lower mark down to −13.1 eV, and can pull its centre too, which comes out at −6.49 eV, so neither is given as a value."]}, "run_times": {"this_property": ["Our DFT code, r²SCAN+rVV10 single point with density of states (10 atoms, 100 k-points, 968-point k-mesh for the density of states): 34 s on 16 vCPUs (AMD EPYC)."]}}